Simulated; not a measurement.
{"formula": "Sc2Pd3Ag4", "space_group": "C2/m", "property": "relaxed structure and formation energy", "method": {"name": "r²SCAN", "program": "dft", "known_error": "On alloys and other crystals with few anions or none in our tests, it missed measured formation enthalpies by 0.05 eV per atom and volumes by 1.5% on average. Its competing phases and elements may have used any of our builds. Put on one zero, their energies agreed within 0.13 meV per atom in nine of ten, but about one magnetic run in fifty ended in another state."}, "notes": ["A learned potential took the relaxation's first steps, and DFT finished it. No distortion of lower symmetry was looked for, except any that an order of spins or orbitals brings, so the crystal may be unstable against one.", "The hull is built from a list of measured and predicted phases of these elements, in the same method. Most of those were relaxed by a learned potential and then loosely by DFT, which in a few left the potential's cell as it was.", "In our tests the cohesive energies of 22 transition metals missed by 0.4 eV per atom on average, and a compound carries its elements' errors in proportion.", "The states at the Fermi level are averaged over about 0.1 eV.", "A label such as Pd1 counts that element's sites, in the structure's order.", "The formation energy is relative to hcp Sc (ferromagnetic in r²SCAN, unlike the real metal; the moments lower that metal by about 40 meV per Sc atom), fcc Pd (ferromagnetic in r²SCAN, unlike the real metal; the moments lower that metal by about 10 meV per Pd atom) and fcc Ag.", "Our list of phases has no other structure of this formula, so none was compared."], "structure": {"cell": {"a": 9.55, "b": 4.019, "c": 8.655, "beta": 113.55}, "sites": [["Sc", "4i", 0.3307, 0, 0.7656], ["Pd", "2a", 0, 0, 0], ["Pd", "4i", 0.3313, 0, 0.4404], ["Ag", "4i", 0.0005, 0, 0.336], ["Ag", "4i", 0.3339, 0, 0.1089]], "relaxed_in": "r²SCAN", "before_relaxation": {"source": "a calculated one from the Alexandria database", "space_group": "C2/m", "cell": {"a": 9.594, "b": 4.084, "c": 8.707, "beta": 113.37}, "sites": [["Sc", "4i", 0.3305, 0, 0.765], ["Pd", "2a", 0, 0, 0], ["Pd", "4i", 0.3312, 0, 0.4407], ["Ag", "4i", 0.0008, 0, 0.336], ["Ag", "4i", 0.3341, 0, 0.1089]]}}, "values": {"formation_energy_eV_per_atom": -0.46, "energy_above_hull_meV_per_atom": 59, "cohesive_energy_eV_per_atom": 4.0, "band_gap_eV": 0.0, "states_at_fermi_level_per_eV_per_atom": 0.49, "unenhanced_sommerfeld_coefficient_mJ_per_K2_per_mol_of_atoms": 1.16, "density_g_per_cm3": 9.17, "volume_Å3_per_atom": 16.92, "magnetic_order": "none", "dimensions_of_bonding": 3, "is_polar": false, "nearest_neighbours_Å": {"Sc–Pd": 2.72, "Ag–Ag": 2.78, "Pd–Ag": 2.81}, "neighbours": {"Sc": "5 Pd (2 at 2.72, 1 at 2.82 and 2 at 2.85 Å) and 7 Ag at 2.92 to 3.01 Å [cuboctahedron]", "Pd1": "4 Sc at 2.85 Å and 8 Ag (2 at 2.91 and 6 at 2.94 Å) [cuboctahedron]", "Pd2": "3 Sc (2 at 2.72 and 1 at 2.82 Å), 6 Ag at 2.81 to 2.94 Å and 3 Pd (1 at 2.96 and 2 at 2.97 Å) [cuboctahedron]", "Ag1": "6 Pd at 2.81 to 2.94 Å, 3 Ag (2 at 2.82 and 1 at 2.84 Å) and 3 Sc at 2.92 Å [cuboctahedron]", "Ag2": "4 Ag (2 at 2.78 and 2 at 2.82 Å), 4 Pd (1 at 2.88 and 3 at 2.94 Å) and 4 Sc (1 at 2.94, 1 at 2.96 and 2 at 3.01 Å) [cuboctahedron]"}, "lowest_mixture_of_other_formulas": [{"formula": "Sc2Pd5Ag", "space_group": "Pbam", "share_of_atoms": 0.533, "formation_energy_eV_per_atom": -0.818, "structure_is_from": "Alexandria"}, {"formula": "ScAg4", "space_group": "I4/m", "share_of_atoms": 0.444, "formation_energy_eV_per_atom": -0.187, "structure_is_from": "the Materials Project"}, {"formula": "Ag", "share_of_atoms": 0.022}], "energy_above_that_mixture_meV_per_atom": 59}, "notes_on_the_results": {"notes": ["No lower state came from starting with parallel or opposed spins."]}, "run_times": {"relaxation_and_ground_state": ["The learned potential PET-MAD, first guess at the structure, which DFT may not use (9 atoms): 13 s on 4 vCPUs (AMD EPYC).", "r²SCAN single point, 3 runs (9 atoms): from 15 s (240 k-points, light settings) to 30 s (64 k-points, spin-polarised) on 4 vCPUs (Intel Xeon), summing to 61 s.", "r²SCAN single point, 9 runs: from 10 s (9 atoms, 240 k-points, spin-polarised, light settings) to 31 s (18 atoms, 120 k-points, spin-polarised, light settings) on 16 vCPUs (Intel Xeon), summing to 3.0 min.", "r²SCAN relaxation (9 atoms, 240 k-points, 5 steps): 18 s on 16 vCPUs (Intel Xeon).", "r²SCAN single point with band energies (9 atoms, 288 k-points, bands at 432 k-points): 23 s on 16 vCPUs (Intel Xeon).", "Together these used 64 vCPU-minutes."]}}